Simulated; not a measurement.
{"material": "amorphous In₄₅Sn₃₄Si₂₁ oxide", "family": "amorphous oxide semiconductors", "design": {"base": "In", "second": "Sn", "second_percent": 34, "third": "Si", "third_percent": 21, "fourth": null, "fourth_percent": 0}, "nominal_atomic_percent": {"In": 16.22, "O": 63.96, "Si": 7.57, "Sn": 12.25}, "method": "One cell of this glass, which learned potentials quenched from the melt and DFT then relaxed. One cell's values scatter about the glass's. Springs kept the hot anions from pairing. So fast a quench leaves more disorder than a real glass has, and the composition may really crystallise or unmix. VASP then calculated the cells in r²SCAN+rVV10 at one k-point, without spin. A cell counts as relaxed if no force is over 0.15 eV/Å. A learned potential proposes how the ions follow a strain or a field, and directions in which it slides are pinned. That can leave one cell's modulus a fifth too high. The moduli are Voigt's averages, an upper bound. Neighbours are counted within 1.32 times the cation's usual distance to its three nearest anions, and their means are over the cations. The mean bond length averages each kind of bond's median. The formation energy is from the elements' crystals and molecules, whose runs had their own cutoff and k-meshes, with no correction. The electrons' responses are plain r²SCAN's. ε∞ is from our DFT code, by perturbation theory on a 3×3×3 mesh, with the cells as VASP had relaxed them. The ions' part of κ is VASP's, with Born charges from a finite field at one k-point. The spectrum is VASP's, of independent electrons on a 3×3×3 mesh, with the empty bands raised by HSE06's shift. Tauc's line is fitted where α is 30,000 to 200,000 per cm, and no gap is given where it ends well below the cells' lowest transitions. The index is at 633 nm, from our DFT code's ε∞, with that spectrum's dispersion.", "check_against_measurements": {"summary": "Against measurements on dense films and bulk glasses of oxides and oxynitrides, this method's mean error, and its root-mean-square error in a change, were: density 1% low and 5% (45 cases); Young's modulus 18% low and 21% (29 cases); index 1% high and 3% (34 cases); dielectric constant κ 3% low and 37% (76 cases); Tauc gap 13% low and 23% (31 cases, and 1 with no value). Over amorphous materials of all sorts, they were 1% high and 2% for 50 bond lengths, and 1% high and 13% for 53 coordination numbers. No formation energy or thermal conductivity was compared. Those cases had ε∞ from VASP's finite field at one k-point, so the index and κ with our DFT code's ε∞ haven't been compared with measurements.", "properties": {"density": {"bar": "met", "least_change_taken_as_resolved": "12%"}, "Young's modulus": {"bar": "missed, with an error in a change of 21% (23% among films), against a bar of 11% and 64% for predicting no change", "least_change_taken_as_resolved": "26%"}, "refractive index": {"bar": "missed, with an error in a change of 4.1% among films, against a bar of 3.5% and 19% for predicting no change", "least_change_taken_as_resolved": "7%"}, "dielectric constant κ": {"bar": "missed, with an error in a change of 37% (45% among films), against a bar of 15% and 90% for predicting no change", "least_change_taken_as_resolved": "57%"}, "mean bond length": {"bar": "missed, with an error in a change of 2.7% among films, against a bar of 2% and 22% for predicting no change", "least_change_taken_as_resolved": "4%"}, "mean coordination number": {"bar": "missed, with an error in a change of 13% (15% among films), against a bar of 10% and 69% for predicting no change", "least_change_taken_as_resolved": "17%"}}}, "atoms_in_the_cell": {"In": 16, "O": 62, "Si": 7, "Sn": 12}, "density_g_per_cm3": 5.874, "youngs_modulus_gpa": 89.631, "mean_coordination": 5.457, "mean_bond_length_angstrom": 2.041, "formation_energy_ev_per_atom": -1.991, "static_dielectric_constant": 14.076, "refractive_index": 2.013, "tauc_gap_ev": 2.716, "bulk_modulus_gpa": 103.605, "shear_modulus_gpa": 33.054, "electronic_dielectric_constant": 3.887, "hse06_gap_between_levels_at_gamma_ev": 2.482, "failures": [], "structure_from_the_learned_potential": {"cubic_cell_side_angstrom": 10.817, "positions_angstrom": {"In": [[2.974, 8.599, 6.594], [10.265, 10.184, 2.492], [3.19, 3.875, 9.297], [4.022, 8.16, 10.066], [2.967, 7.562, 2.46], [8.081, 7.336, 3.645], [0.44, 7.548, 4.663], [4.44, 1.218, 1.648], [1.392, 3.077, 0.875], [5.225, 5.56, 4.988], [2.559, 10.643, 4.491], [6.511, 2.143, 9.404], [9.939, 4.606, 9.447], [8.823, 4.978, 6.006], [4.725, 4.501, 1.869], [7.687, 1.469, 1.408]], "O": [[7.883, 3.596, 8.855], [5.764, 2.269, 0.557], [5.53, 1.019, 7.943], [9.765, 8.469, 3.432], [7.188, 10.651, 5.607], [7.276, 6.144, 5.026], [5.139, 3.615, 8.579], [6.648, 1.53, 3.442], [0.319, 6.383, 8.918], [4.822, 8.387, 1.181], [10.593, 1.054, 7.881], [2.249, 9.674, 10.133], [5.41, 6.74, 9.171], [0.901, 3.263, 9.534], [8.551, 10.202, 7.853], [6.047, 5.648, 7.148], [2.85, 2.283, 7.863], [2.47, 7.525, 8.562], [8.259, 3.433, 1.253], [3.576, 2.93, 2.636], [6.171, 4.089, 3.54], [8.115, 1.103, 10.175], [8.564, 6.095, 7.853], [2.349, 8.573, 4.245], [9.962, 5.852, 4.452], [0.881, 2.814, 5.538], [0.653, 3.599, 3.013], [2.217, 4.872, 7.78], [9.205, 9.866, 0.602], [2.49, 7.236, 0.419], [9.56, 1.282, 2.377], [10.029, 0.284, 4.768], [1.464, 1.291, 3.524], [4.282, 6.102, 3.148], [9.844, 8.43, 6.236], [4.596, 9.905, 5.76], [10.158, 7.501, 0.536], [8.524, 5.767, 2.219], [10.191, 4.074, 7.378], [6.36, 2.85, 5.858], [2.644, 1.236, 0.599], [10.553, 9.087, 8.942], [6.365, 10.533, 1.423], [7.541, 8.04, 1.4], [3.713, 1.504, 5.23], [7.993, 8.251, 9.73], [4.185, 10.608, 3.077], [6.214, 5.163, 0.641], [8.594, 3.173, 4.571], [4.402, 7.141, 6.291], [1.344, 9.867, 1.714], [8.346, 5.618, 10.426], [6.841, 8.168, 7.166], [0.331, 0.743, 10.715], [6.353, 8.777, 3.407], [10.81, 4.638, 0.668], [1.423, 6.956, 6.376], [4.715, 8.874, 8.176], [1.544, 10.118, 6.327], [3.759, 4.088, 5.531], [1.185, 6.551, 2.92], [3.129, 4.24, 0.436]], "Si": [[7.785, 4.919, 1.005], [6.931, 2.906, 4.343], [1.662, 10.763, 0.382], [1.572, 6.323, 7.837], [6.215, 8.967, 1.763], [8.76, 8.311, 0.317], [5.493, 7.201, 7.523]], "Sn": [[5.804, 10.581, 4.244], [0.895, 2.781, 7.563], [8.802, 8.076, 7.931], [4.574, 2.557, 6.766], [9.657, 0.076, 9.558], [2.556, 2.938, 4.329], [0.942, 7.939, 10.172], [10.516, 5.364, 2.488], [10.368, 2.122, 4.035], [6.129, 10.095, 7.188], [10.342, 10.36, 6.552], [6.834, 5.252, 8.97]]}}, "structure_relaxed_by_dft": {"cubic_cell_side_angstrom": 10.795, "positions_angstrom": {"In": [[2.98, 8.587, 6.58], [10.273, 10.171, 2.479], [3.176, 3.84, 9.295], [4.016, 8.138, 10.04], [2.962, 7.572, 2.451], [8.057, 7.348, 3.646], [0.438, 7.526, 4.66], [4.442, 1.213, 1.646], [1.353, 3.048, 0.873], [5.212, 5.555, 4.967], [2.524, 10.628, 4.464], [6.496, 2.139, 9.382], [9.906, 4.598, 9.424], [8.78, 4.971, 6.0], [4.699, 4.492, 1.85], [7.673, 1.476, 1.406]], "O": [[7.876, 3.587, 8.839], [5.751, 2.287, 0.555], [5.522, 1.015, 7.922], [9.751, 8.466, 3.43], [7.185, 10.648, 5.596], [7.252, 6.137, 5.005], [5.123, 3.61, 8.569], [6.624, 1.522, 3.433], [0.318, 6.368, 8.896], [4.799, 8.378, 1.182], [10.567, 1.048, 7.872], [2.26, 9.653, 10.085], [5.383, 6.714, 9.156], [0.878, 3.234, 9.522], [8.513, 10.177, 7.847], [6.06, 5.622, 7.141], [2.84, 2.258, 7.851], [2.474, 7.505, 8.534], [8.256, 3.438, 1.258], [3.593, 2.912, 2.643], [6.155, 4.085, 3.521], [8.104, 1.115, 10.156], [8.558, 6.073, 7.853], [2.347, 8.559, 4.245], [9.946, 5.827, 4.454], [0.887, 2.78, 5.526], [0.65, 3.606, 3.01], [2.205, 4.838, 7.775], [9.189, 9.85, 0.606], [2.488, 7.213, 0.413], [9.543, 1.287, 2.371], [10.026, 0.291, 4.763], [1.451, 1.293, 3.473], [4.269, 6.099, 3.129], [9.827, 8.406, 6.226], [4.598, 9.887, 5.78], [10.141, 7.484, 0.546], [8.495, 5.776, 2.227], [10.171, 4.067, 7.346], [6.341, 2.848, 5.848], [2.657, 1.235, 0.582], [10.53, 9.069, 8.931], [6.345, 10.523, 1.384], [7.518, 8.028, 1.407], [3.701, 1.494, 5.213], [7.969, 8.238, 9.716], [4.166, 10.578, 3.072], [6.195, 5.15, 0.624], [8.572, 3.162, 4.563], [4.401, 7.119, 6.28], [1.37, 9.819, 1.691], [8.327, 5.625, 10.411], [6.847, 8.139, 7.139], [0.338, 0.738, 10.703], [6.342, 8.792, 3.404], [10.79, 4.643, 0.659], [1.436, 6.923, 6.349], [4.738, 8.861, 8.175], [1.532, 10.092, 6.316], [3.745, 4.086, 5.516], [1.187, 6.55, 2.908], [3.09, 4.224, 0.45]], "Si": [[7.769, 4.923, 1.011], [6.913, 2.902, 4.329], [1.683, 10.736, 0.365], [1.575, 6.299, 7.815], [6.194, 8.963, 1.758], [8.74, 8.292, 0.326], [5.498, 7.18, 7.507]], "Sn": [[5.77, 10.573, 4.262], [0.887, 2.772, 7.55], [8.797, 8.043, 7.924], [4.557, 2.55, 6.753], [9.634, 0.08, 9.545], [2.548, 2.937, 4.31], [0.944, 7.915, 10.152], [10.491, 5.37, 2.478], [10.34, 2.131, 4.025], [6.158, 10.072, 7.193], [10.315, 10.337, 6.542], [6.801, 5.23, 8.985]]}}, "run_times": ["r²SCAN response to a field in our DFT code, 4 runs (97 to 100 atoms): 25 to 31 s each on one H100."]}